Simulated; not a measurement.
{"formula": "Mg2In3Sn", "space_group": "Fmmm", "property": "electric field gradients and quadrupole couplings", "method": {"name": "r²SCAN", "program": "dft", "known_error": "In our tests on 74 crystals, 83 quadrupole couplings of various elements lay typically 10% from the measured ones, and within 25% four times in five, though small ones can be far off."}, "notes": ["The gradients are for atoms at rest. Vzz is the tensor's principal value of largest size. A coupling is the size of eQVzz/h, for the isotope's tabulated quadrupole moment Q (Stone, IAEA, INDC(NDS)-0833, 2021). A site's number counts its element's sites in the structure's order.", "Spin–orbit coupling is left out, which can move the gradients at and beside In and Sn. In our tests it moved some heavy elements' by next to nothing, and Bi's in Bi₂Se₃ by over half."], "caution": "Some of these results are doubtful; see the notes after them.", "structure": {"cell": {"a": 6.417, "b": 6.793, "c": 26.817}, "sites": [["Mg", "8f", 0.25, 0.25, 0.25], ["Mg", "8g", 0.2496, 0, 0], ["In", "8i", 0, 0, 0.1707], ["In", "16m", 0, 0.2455, 0.4231], ["Sn", "8i", 0, 0, 0.3249]], "relaxed_in": "r²SCAN", "starting_structure": "a calculated one from the Alexandria database"}, "values": {"sites": {"Mg1": {"Vzz_1e21_V_per_m2": -0.38, "asymmetry": 0.84, "isotope": "25Mg", "quadrupole_coupling_size_MHz": 1.81, "highest_NQR_line_MHz": 0.492}, "Mg2": {"Vzz_1e21_V_per_m2": -0.4, "asymmetry": 0.79, "isotope": "25Mg", "quadrupole_coupling_size_MHz": 1.94, "highest_NQR_line_MHz": 0.531}, "In1": {"Vzz_1e21_V_per_m2": -5.59, "asymmetry": 0.41, "Vzz_axis": "along c", "isotope": "115In", "quadrupole_coupling_size_MHz": 104, "highest_NQR_line_MHz": 17.1}, "In2": {"Vzz_1e21_V_per_m2": 3.44, "asymmetry": 0.61, "Vzz_axis": "at 75° to its shortest bond (to In)", "isotope": "115In", "quadrupole_coupling_size_MHz": 64.2, "highest_NQR_line_MHz": 10.4}, "Sn": {"Vzz_1e21_V_per_m2": -3.19, "asymmetry": 0.79}}}, "ground_state": {"method": "r²SCAN", "program": "dft", "energy_above_hull_meV_per_atom": 44, "magnetic_order": "none"}, "notes_on_the_results": {"notes": ["By Löwdin's projections, In1's p orbital along the axis of Vzz holds 0.85 electrons, and the two across it 0.68 each on average; In2's p orbital along the axis of Vzz holds 0.71 electrons, and the two across it 0.78 each on average. These counts move charge from anions to cations, so they compare only between sites with like neighbours, and to about 0.03 electron. In our tests an imbalance of under 0.2 electron followed the gradient poorly.", "At Mg1, Mg2 and Sn, a coarser mesh of k-points may change the gradient by up to a quarter, or by 0.04 × 10²¹ V/m² where it is small.", "Where the asymmetry is near 1, Vzz's sign and axis say little."]}, "run_times": {"this_property": ["r²SCAN single point with electric field gradients, 2 runs (12 atoms): 8 s (351 k-points) and 18 s (675 k-points) on 16 vCPUs (AMD EPYC).", "r²SCAN single point (12 atoms, 351 k-points): 22 s on 16 vCPUs (AMD EPYC).", "Together these used 13 vCPU-minutes."]}}